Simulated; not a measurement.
{"formula": "AgInS2", "space_group": "R-3m", "property": "vacancy", "of": {"defect": "In vacancy", "ends_as": "Ag on In's site beside a vacancy of Ag", "charge": 0}, "method": {"name": "r²SCAN supercell, relaxed in a fixed cell", "program": "dft", "known_error": "In 25 pure metals the vacancy's energy was 0.3 eV from the measured one on average and up to 1.1 eV off, and five vacancies other than O's in compounds with a gap were 0.2 to 1.1 eV too low; no alloy or metallic compound was checked, and of magnetic compounds only two oxides, whose O vacancies were 0.3 and 0.9 eV too high."}, "notes": ["It is in a supercell of 64 atoms that repeats every 10.9 Å.", "In the compound the chemical potential of In is at most its element's, and wherever it is lower, the vacancy costs less by as much.", "Only the neutral defect was calculated, though in a crystal with a gap a charged one may cost less.", "The remaining notes are on the crystal's structure and ground state.", "The measured crystal that matches it was made under high pressure, and may be only metastable at normal pressure.", "A real form can lie above another if it is made at high pressure or temperature. DFT can also misrank two forms, as r²SCAN puts rutile above anatase, and hcp Co above bcc.", "r²SCAN puts Cu's and Ag's filled d levels too high, so such a compound's gap is typically 0.6 to 1.1 eV too narrow, and can close."], "structure": {"cell": {"a": 3.787, "c": 19.266}, "sites": [["Ag", "3a", 0, 0, 0], ["In", "3b", 0, 0, 0.5], ["S", "6c", 0, 0, 0.2442]], "relaxed_in": "r²SCAN", "starting_structure": "a calculated one from the Materials Project"}, "values": {"formation_energy_with_its_atom_put_in_its_element_eV": 2.76, "the_same_with_no_atom_moved_eV": 4.25, "element_as": "tetragonal In (space group I4/mmm)", "change_of_net_moment_muB": null}, "ground_state": {"method": "r²SCAN", "program": "dft", "energy_above_hull_meV_per_atom": 44, "magnetic_order": "none"}, "notes_on_the_results": {"notes": ["Relaxing moves the nearest atoms: 6 S by between 0.15 Å inwards and 0.30 Å outwards. One Ag atom moves into the empty site and leaves its own, so the defect is an antisite beside a vacancy of Ag. The distances that shorten by 0.4 Å or more, to under 3.6 Å, are 2 Ag–S from 6.04 to 2.51 Å and 2 Ag–S from 4.70 to 2.95 Å.", "It has no moment in this cell, where both spins share an odd number of electrons equally, though a lone vacancy would have at least one unpaired. The crystal's gap in r²SCAN is 0.40 eV, and the vacancy leaves 3.0 empty states in it, about 0.1 eV above the valence band (from −0.5 to 0.4 eV in this cell). Electrons or holes crowd the band of so small a cell, and an estimate of that, 0.02 eV, has been taken off the energy.", "A learned potential (PET-OMat) gave DFT its first guess, and found no other low minimum by pushing the atoms around this vacancy. Two further starting structures for DFT had a new bond between two of the vacancy's anions. Those gave no clearly lower form. The potential also relaxed nearby atoms of other elements into the empty site. Only its lowest result was a further starting structure for DFT, with one Ag moved in from 3.9 Å away. That led to the lowest form. No run began with a new bond between the anions around the site that the Ag left, which might lower the form with the moved Ag. A form with the site still empty could persist behind a barrier, which wasn't calculated. Such a search can miss a still lower form. Also relaxed: the same site from its first guess, 0.49 eV higher (its largest move is S's 0.27 Å); the same site from a starting structure with bonded anions, 1.33 eV higher (its largest move is S's 0.81 Å and its shortest new contact is S–S at 2.18 Å); the same site from a starting structure with bonded anions, 1.41 eV higher (its largest move is S's 0.87 Å and its shortest new contact is S–S at 2.06 Å). That comparison is only on the relaxation's coarser k-points.", "The remaining notes are on the crystal's structure and ground state.", "The crystal lies 44 meV per atom above another structure of this formula, a measured one (COD 1509402) in space group I-42d."]}, "run_times": {"this_property": ["The learned potential PET-OMat, relaxations of a supercell with a vacancy (63 atoms, 1 defect position): 24 s on 16 vCPUs (Intel Xeon).", "r²SCAN relaxation in a fixed cell, 7 runs (3×3×3 k-mesh): from 34 s (63 atoms, 4 steps) to 5.9 min (64 atoms, 4 steps) on 16 vCPUs, summing to 18 min.", "r²SCAN single point, 13 runs (63 atoms, spin-polarised): from 37 s to 4.2 min (both of those: 3×3×3 k-mesh) on 16 vCPUs, summing to 26 min.", "r²SCAN single point, 5 runs: from 6 s (4 atoms, 432 k-points) to 12 min (63 atoms, 32 k-points) on 4 vCPUs, summing to 22 min.", "Together these used 13 vCPU-hours.", "Its runs, timed or not, include those on the perfect crystal, but not any shared ones behind its element's energy.", "Besides those, the learned potential PET-OMat, relaxations with an atom of another element moved into the empty site: 3 min on 16 vCPUs (Intel Xeon), for 64 vacancies at once."]}}